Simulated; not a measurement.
{"formula": "PbVO2(PO4)", "space_group": "P2_1/c", "property": "effective masses", "method": {"name": "r²SCAN without spin–orbit coupling or phonons, as the bare bands' conductivity masses, averaged over each edge's carriers at 300 K", "program": "The DFT code and BoltzTraP2 26.3.1"}, "notes": ["A carrier's mass is the harmonic mean over directions.", "The distance to the next band is the least at one k-point, among the states within 0.1 eV of the edge.", "A density-of-states mass gives the effective density of states at 300 K, and can lie under the conductivity mass where a band isn't parabolic.", "Spin–orbit coupling on its heavy atoms can change the masses markedly.", "Values are capped at 50 mₑ. A heavier mass is only rough, and the interpolation's noise can make it far too light.", "Coordinates of k are in the reciprocal axes of the conventional cell.", "The remaining notes are on the crystal's structure and ground state.", "In our tests on thirteen oxides of pentavalent V, the gap in r²SCAN was from 13% narrower than the measured one to 30% wider, and more often wider."], "caution": "Some of these results are doubtful; see the notes after them.", "structure": {"cell": {"a": 5.578, "b": 9.857, "c": 8.477, "beta": 90.94}, "sites": [["Pb", "4e", 0.1277, 0.1862, 0.4272], ["V", "4e", 0.341, 0.5886, 0.4112], ["P", "4e", 0.341, 0.6091, 0.7867], ["O", "4e", 0.0855, 0.6335, 0.3308], ["O", "4e", 0.1247, 0.5748, 0.8874], ["O", "4e", 0.2599, 0.6607, 0.6201], ["O", "4e", 0.3138, 0.0721, 0.9726], ["O", "4e", 0.4823, 0.0267, 0.2722], ["O", "4e", 0.5004, 0.7197, 0.8623]], "relaxed_in": "r²SCAN", "starting_structure": "a measured one from the Crystallography Open Database"}, "values": {"electron_mass_mₑ": 32, "electron_masses_by_direction_mₑ": {"at 11° from c": 23, "along b": 25, "at 11° from the normal to the bc plane": "over 50"}, "electron_density_of_states_mass_mₑ": 22, "effective_density_of_conduction_states_at_300_K_per_cm3": 2.5e+21, "conduction_bottom_at": "near k = (0.26, 0, −0.2)", "distance_to_the_next_conduction_band_eV": 0.0, "hole_mass_mₑ": 2.5, "hole_masses_by_direction_mₑ": {"along b": 1.6, "at 2° from a": 2.7, "at 2° from the normal to the ab plane": 5.4}, "hole_density_of_states_mass_mₑ": 3.7, "effective_density_of_valence_states_at_300_K_per_cm3": 1.8e+20, "valence_top_at": "near k = (0.17, 0, 0.34)", "distance_to_the_next_valence_band_eV": 0.0}, "ground_state": {"method": "r²SCAN", "program": "dft", "energy_above_hull_meV_per_atom": 0, "magnetic_order": "none"}, "notes_on_the_results": {"notes": ["Electrons, whose edge lies at a point near k = (0.26, 0, −0.2): 23.3 mₑ at 11° from c, 25.1 along b and 100 at 11° from the normal to the bc plane, with a harmonic mean of 32.3. Their density-of-states mass, with all bands and valleys, is 21.8 mₑ. At the edge's own wavevector, the next band lies 0.07 eV higher. Among the states within 0.1 eV of the edge, that vertical distance falls to zero."], "on_the_method": {"known_error": "We have no test on bands as narrow as its electrons', whose masses depend strongly on the functional, and whose real carriers often hop as small polarons, while in our tests the holes' masses of nine semiconductors were 13% off HSE06's."}}, "run_times": {"this_property": ["r²SCAN single point with band energies, 6 runs (36 atoms, 24 k-points): from 17 s (bands at 42 k-points) to 50 s (bands at 320 k-points) on 16 vCPUs (AMD EPYC), summing to 3.7 min.", "r²SCAN single point with band energies (36 atoms, 24 k-points, bands at 2 k-points): 25 s on 4 vCPUs (AMD EPYC).", "BoltzTraP2, band interpolation and Boltzmann transport (36 atoms, 11 bands, 574 irreducible k-points): 15 s on 4 vCPUs (Intel Xeon).", "Together these used 61 vCPU-minutes."]}}